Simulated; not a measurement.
{"material": "amorphous SiO₂/largely crystalline HfO₂ with an oxide layer of 75% Pa and 25% V", "family": "dipole layers between amorphous silica and largely crystalline hafnia", "design": {"dopant": "V", "codopant": "Pa", "share": 75}, "added_cations_1e14_per_cm2": {"Pa": 5.44, "V": 1.81}, "method": "Learned potentials made this structure. NEP89 quenched the two films, and PET-MAD relaxed them, and then, with every mass set to 25 u, melted the middle of the stack at 5000 K, held it at 3200 K for 4.5 ps, cooled it to 1400 K in 9 ps and then to 100 K, and relaxed it. r²SCAN at 500 eV (PAW, Γ point, dipole correction) then relaxed it for up to 12 steps, towards 0.12 eV/Å. Atoms tagged 0 stayed where the potentials put them, and those tagged 2 moved as one body. The undoped stacks' and crystalline oxides' values were calculated beforehand in the DFT code, with the same PAW files. A threshold shift is the vacuum step of a blank, which is the same stack with a layer of HfO₂, less this stack's.", "check_against_measurements": "This method missed its check: for six elements, differences between mean shifts were 0.32 V off, where 0.25 was allowed and predicting no change gives 0.44. That supports a large change's direction, and not its size. The other quantities are unchecked. No measured shift was compared for Pa. No measured shift was compared for V.", "limits": "There is no silicon channel, gate metal or fixed charge, and the layer was put at the interface by hand. The potentials have no explicit long-range electrostatics. PET-MAD's energies favour large dipoles more than r²SCAN's do, so it probably exaggerates differences between layers. The slab's free faces can set its gap. The melt's height is fixed by an assumed volume for each oxide, which the added thickness mostly repeats.", "note": "This is one small glass. Its step scatters from glass to glass by 0.6 to 1.2 V, depending on the layer, so only the mean of many is a prediction. A state's shares are as the DFT code divides it among the atoms, and another division would give other shares.", "zero_of_the_shifts": "The blank only adds HfO₂ to HfO₂, which should shift nothing, yet its vacuum step lies 0.26 ± 0.05 V from that of the stack with no layer, for an unknown cause. So the zero of these shifts is unsure by about that much, and those from the blank were mostly more negative than the measured ones.", "threshold_shift_of_all_cells_V": {"mean": -0.267, "standard_error": 0.06, "cells": 127, "mean_from_the_stack_with_no_layer": -0.001}, "r2SCAN": {"vacuum_step_hafnia_less_silica_eV": -1.537, "slab_gap_eV": 2.963, "highest_filled_state_shares": {"O": 0.94, "Si": 0.0, "Hf": 0.03, "Pa": 0.02, "V": 0.0}, "lowest_empty_state_shares": {"O": 0.25, "Si": 0.0, "Hf": 0.01, "Pa": 0.22, "V": 0.52}, "threshold_shift_V": 0.521, "largest_force_left_eV_per_angstrom": 0.12, "dopants": {"Pa": {"effective_coordination_number": 5.38, "oxygen_bond_angstrom": 2.173, "share_of_its_oxygens_on_Si": 0.29, "share_of_its_oxygens_on_Hf": 0.52}, "V": {"effective_coordination_number": 3.74, "oxygen_bond_angstrom": 1.719, "share_of_its_oxygens_on_Si": 0.0, "share_of_its_oxygens_on_Hf": 0.5}}, "Si_O_Si_bridges": 42, "oxygens_on_one_Si": 12, "O_O_bonds": 0}, "structure_from_the_learned_potentials": {"cell_angstrom": [10.5, 10.5, 30.0], "elements": "O Si O O O Si Si Si Si O O Si O O O O Si O O O O O O Si O Si O O O O O Si O O O O Si O O Si O O Si O Si Si O O O Si Si Si Si O Si Si O Si O O O Si Si O O O O O O O O O O Hf O O O Hf Hf Hf O O O Hf O O O O Hf Hf Hf Hf O Hf Hf O O O O O Hf Hf O O O Hf Hf Hf O O O O O O O Hf O O O O O O O Hf O O Hf Hf Hf O O Hf O O O O Hf O O O O O O Hf O O O Pa O O O O O Pa Pa O O Pa V V O Pa O O O O O O O Pa O O", "tags": "1001110111111100000110001101011101111010101110000101000111010000011100012222111221212111111121221122212122212222111211122112121221112211221122121111111111111111111111111111", "positions_angstrom": [[6.107, 0.774, 10.739], [4.524, 10.298, 5.885], [1.972, 4.996, 6.431], [3.651, 0.147, 9.957], [1.613, 2.121, 13.195], [9.07, 6.192, 16.353], [3.104, 3.962, 7.001], [0.044, 5.968, 13.611], [7.528, 0.022, 10.991], [0.718, 8.33, 10.513], [9.25, 5.316, 12.946], [1.504, 8.053, 11.913], [9.338, 4.942, 17.336], [7.759, 4.474, 10.954], [4.598, 0.019, 7.523], [3.506, 0.895, 5.222], [0.924, 6.164, 6.896], [7.426, 4.479, 6.278], [9.435, 8.549, 8.595], [10.017, 2.0, 16.969], [8.596, 0.292, 9.792], [1.912, 10.171, 6.826], [0.801, 6.593, 8.465], [9.848, 1.529, 6.229], [1.223, 4.931, 13.197], [6.275, 7.891, 10.392], [3.828, 8.836, 5.661], [8.138, 0.57, 12.372], [4.62, 3.964, 6.334], [6.593, 8.393, 14.787], [4.554, 5.257, 10.538], [10.36, 7.491, 9.439], [3.237, 8.404, 8.179], [9.162, 6.79, 20.453], [7.352, 8.906, 11.056], [4.085, 5.422, 13.062], [4.548, 1.227, 10.832], [7.57, 10.186, 7.478], [3.976, 1.227, 12.346], [2.565, 8.672, 6.705], [2.012, 9.432, 12.583], [9.697, 3.078, 6.636], [7.896, 4.583, 12.555], [5.309, 7.423, 11.621], [4.138, 6.306, 11.69], [2.15, 1.126, 6.105], [9.974, 0.565, 7.542], [9.91, 5.659, 6.512], [6.497, 2.114, 6.865], [4.64, 4.158, 9.391], [7.138, 0.727, 6.295], [8.046, 1.596, 13.62], [8.919, 4.444, 6.984], [8.658, 4.427, 8.602], [4.135, 9.626, 8.808], [8.163, 5.485, 9.772], [5.406, 8.767, 9.355], [10.059, 0.944, 15.739], [6.092, 4.233, 8.48], [2.723, 7.048, 11.514], [2.488, 2.455, 7.0], [8.942, 10.105, 8.36], [6.124, 3.7, 6.937], [1.508, 7.546, 6.222], [8.492, 1.073, 5.45], [6.982, 6.63, 9.62], [9.477, 1.578, 14.366], [9.433, 6.407, 10.19], [3.309, 4.565, 8.466], [6.03, 0.002, 5.349], [0.724, 1.404, 5.372], [4.458, 2.692, 10.084], [3.713, 2.817, 22.96], [5.464, 3.934, 23.242], [0.217, 5.344, 22.76], [5.457, 5.305, 24.711], [0.179, 8.99, 19.221], [7.086, 0.228, 20.592], [7.283, 5.586, 20.598], [7.216, 1.351, 24.351], [7.214, 0.094, 22.769], [8.9, 9.743, 20.979], [1.962, 0.054, 24.723], [5.511, 2.912, 19.482], [7.211, 8.068, 22.952], [5.443, 6.718, 20.906], [2.108, 2.998, 17.52], [7.592, 5.921, 15.741], [2.049, 8.128, 19.328], [3.691, 0.294, 20.66], [0.276, 5.509, 20.608], [1.815, 2.735, 19.61], [3.702, 5.345, 22.76], [2.568, 0.457, 13.68], [8.967, 3.932, 23.244], [8.96, 5.307, 24.712], [1.633, 0.563, 18.594], [5.448, 1.426, 20.95], [8.969, 0.055, 24.721], [5.464, 0.055, 24.724], [5.461, 9.185, 23.252], [3.713, 5.613, 20.734], [3.71, 0.093, 22.768], [0.375, 4.101, 19.172], [0.216, 2.818, 22.962], [3.707, 6.596, 24.345], [1.964, 3.935, 23.248], [0.343, 0.088, 20.567], [0.215, 0.095, 22.764], [0.21, 8.069, 22.955], [5.467, 2.498, 24.771], [1.956, 7.748, 24.775], [8.962, 4.334, 21.092], [9.01, 7.604, 17.167], [5.522, 9.388, 21.029], [3.715, 1.348, 24.351], [10.153, 1.779, 19.824], [1.986, 1.376, 21.081], [2.252, 4.675, 15.524], [1.966, 2.497, 24.778], [5.462, 7.745, 24.773], [7.077, 4.28, 19.091], [3.748, 9.419, 19.144], [7.209, 6.598, 24.34], [5.073, 3.086, 17.41], [7.206, 5.344, 22.756], [5.415, 8.088, 19.346], [8.962, 9.186, 23.248], [0.216, 1.346, 24.352], [1.118, 6.389, 18.617], [3.858, 7.381, 14.746], [8.784, 8.194, 19.046], [7.218, 2.818, 22.958], [8.957, 7.747, 24.772], [4.557, 5.732, 16.67], [1.939, 4.159, 21.168], [1.96, 9.186, 23.248], [3.709, 8.068, 22.961], [7.095, 6.973, 19.069], [1.968, 6.76, 20.916], [1.96, 5.306, 24.722], [8.965, 2.498, 24.778], [7.128, 9.496, 18.899], [0.21, 6.599, 24.345], [5.442, 4.186, 21.093], [0.472, 7.381, 12.962], [5.363, 3.703, 14.85], [5.72, 5.955, 14.859], [6.731, 5.553, 13.097], [7.464, 2.879, 16.518], [7.29, 1.735, 19.253], [3.527, 4.267, 19.23], [5.48, 0.747, 16.712], [2.629, 5.359, 17.42], [8.958, 3.151, 18.413], [3.769, 1.739, 19.184], [5.19, 8.41, 17.098], [2.839, 1.106, 17.032], [5.934, 2.516, 16.053], [3.753, 8.373, 16.07], [10.224, 6.215, 15.191], [6.929, 9.786, 16.094], [3.4, 1.947, 15.119], [9.011, 10.257, 16.155], [2.031, 9.37, 21.078], [3.51, 9.917, 15.33], [6.846, 1.107, 14.618], [3.753, 6.854, 19.038], [7.75, 3.1, 13.136], [2.804, 3.695, 13.758], [2.43, 7.992, 17.067], [1.121, 0.51, 15.464]]}, "structure_after_r2SCAN": {"cell_angstrom": [10.5, 10.5, 30.0], "elements": "O Si O O O Si Si Si Si O O Si O O O O Si O O O O O O Si O Si O O O O O Si O O O O Si O O Si O O Si O Si Si O O O Si Si Si Si O Si Si O Si O O O Si Si O O O O O O O O O O Hf O O O Hf Hf Hf O O O Hf O O O O Hf Hf Hf Hf O Hf Hf O O O O O Hf Hf O O O Hf Hf Hf O O O O O O O Hf O O O O O O O Hf O O Hf Hf Hf O O Hf O O O O Hf O O O O O O Hf O O O Pa O O O O O Pa Pa O O Pa V V O Pa O O O O O O O Pa O O", "tags": "1001110111111100000110001101011101111010101110000101000111010000011100012222111221212111111121221122212122212222111211122112121221112211221122121111111111111111111111111111", "positions_angstrom": [[6.161, 0.768, 10.779], [4.524, 10.298, 5.885], [1.972, 4.996, 6.431], [3.691, 0.163, 9.963], [1.778, 2.125, 13.272], [9.345, 6.06, 16.32], [3.104, 3.962, 7.001], [0.303, 5.78, 13.552], [7.588, 0.012, 10.976], [0.788, 8.296, 10.515], [9.606, 4.978, 12.85], [1.572, 8.009, 11.917], [9.585, 4.862, 17.367], [7.836, 4.447, 10.941], [4.598, 0.019, 7.523], [3.506, 0.895, 5.222], [0.924, 6.164, 6.896], [7.426, 4.479, 6.278], [9.435, 8.549, 8.595], [10.214, 1.993, 16.924], [8.626, 0.33, 9.774], [1.912, 10.171, 6.826], [0.801, 6.593, 8.465], [9.848, 1.529, 6.229], [1.603, 4.881, 13.194], [6.329, 7.89, 10.355], [3.828, 8.836, 5.661], [8.265, 0.477, 12.357], [4.62, 3.964, 6.334], [6.906, 8.272, 14.788], [4.581, 5.298, 10.492], [10.376, 7.499, 9.445], [3.237, 8.404, 8.179], [9.491, 6.662, 20.347], [7.424, 8.9, 10.983], [4.382, 5.369, 13.027], [4.604, 1.234, 10.827], [7.57, 10.186, 7.478], [4.041, 1.262, 12.35], [2.565, 8.672, 6.705], [2.037, 9.39, 12.62], [9.697, 3.078, 6.636], [8.134, 4.469, 12.517], [5.441, 7.412, 11.636], [4.265, 6.31, 11.701], [2.15, 1.126, 6.105], [9.974, 0.565, 7.542], [9.91, 5.659, 6.512], [6.497, 2.114, 6.865], [4.65, 4.169, 9.377], [7.138, 0.727, 6.295], [8.226, 1.508, 13.594], [8.919, 4.444, 6.984], [8.658, 4.427, 8.602], [4.135, 9.626, 8.808], [8.194, 5.486, 9.769], [5.401, 8.755, 9.362], [10.27, 0.91, 15.721], [6.092, 4.233, 8.48], [2.846, 7.056, 11.577], [2.488, 2.455, 7.0], [8.942, 10.105, 8.36], [6.124, 3.7, 6.937], [1.508, 7.546, 6.222], [8.492, 1.073, 5.45], [7.008, 6.616, 9.585], [9.662, 1.502, 14.331], [9.45, 6.418, 10.204], [3.309, 4.565, 8.466], [6.03, 0.002, 5.349], [0.724, 1.404, 5.372], [4.496, 2.714, 10.113], [4.045, 2.68, 22.862], [5.795, 3.797, 23.144], [0.548, 5.207, 22.662], [5.788, 5.168, 24.612], [0.517, 8.852, 19.129], [7.398, 0.111, 20.493], [7.595, 5.478, 20.502], [7.548, 1.214, 24.253], [7.545, -0.043, 22.671], [9.211, 9.602, 20.856], [2.294, -0.082, 24.625], [5.791, 2.805, 19.394], [7.542, 7.931, 22.854], [5.777, 6.607, 20.817], [2.413, 2.915, 17.471], [7.853, 5.816, 15.739], [2.372, 7.984, 19.25], [4.002, 0.167, 20.576], [0.63, 5.407, 20.509], [2.059, 2.585, 19.559], [4.033, 5.208, 22.662], [2.64, 0.397, 13.725], [9.298, 3.796, 23.146], [9.291, 5.17, 24.613], [1.931, 0.501, 18.52], [5.759, 1.303, 20.849], [9.3, -0.082, 24.623], [5.795, -0.081, 24.626], [5.792, 9.049, 23.153], [4.05, 5.503, 20.657], [4.042, -0.044, 22.669], [0.659, 3.955, 19.118], [0.547, 2.681, 22.864], [4.038, 6.459, 24.247], [2.295, 3.798, 23.15], [0.664, -0.051, 20.473], [0.546, -0.042, 22.665], [0.541, 7.932, 22.857], [5.799, 2.361, 24.673], [2.287, 7.611, 24.677], [9.252, 4.184, 20.933], [9.351, 7.502, 17.084], [5.848, 9.269, 20.913], [4.046, 1.211, 24.253], [10.462, 1.648, 19.776], [2.29, 1.235, 21.032], [2.751, 4.585, 15.438], [2.298, 2.36, 24.68], [5.793, 7.608, 24.675], [7.318, 4.194, 18.986], [4.048, 9.324, 19.019], [7.54, 6.461, 24.242], [5.196, 2.918, 17.3], [7.538, 5.207, 22.658], [5.732, 7.97, 19.242], [9.293, 9.049, 23.149], [0.547, 1.21, 24.253], [1.479, 6.201, 18.612], [4.178, 7.374, 14.642], [9.112, 8.09, 18.959], [7.549, 2.682, 22.859], [9.288, 7.611, 24.674], [4.918, 5.688, 16.628], [2.279, 4.034, 21.069], [2.291, 9.049, 23.15], [4.04, 7.932, 22.863], [7.422, 6.887, 18.983], [2.305, 6.654, 20.88], [2.292, 5.169, 24.624], [9.296, 2.361, 24.68], [7.444, 9.408, 18.748], [0.541, 6.463, 24.247], [5.758, 4.061, 21.013], [0.552, 7.243, 12.914], [5.656, 3.653, 14.79], [6.013, 5.95, 14.816], [7.103, 5.545, 13.132], [7.65, 2.821, 16.529], [7.604, 1.652, 19.198], [3.896, 4.166, 19.151], [5.72, 0.627, 16.69], [3.008, 5.17, 17.367], [9.237, 3.077, 18.45], [4.042, 1.644, 19.149], [5.456, 8.32, 17.006], [3.245, 1.056, 17.02], [6.177, 2.428, 15.956], [3.979, 8.255, 16.025], [10.473, 5.984, 15.137], [7.167, 9.681, 16.103], [3.657, 1.855, 15.059], [9.234, 10.218, 16.157], [2.364, 9.241, 20.975], [3.627, 9.818, 15.376], [7.056, 1.017, 14.636], [4.082, 6.744, 18.969], [7.881, 2.988, 13.078], [3.15, 3.576, 13.646], [2.684, 7.712, 16.98], [1.325, 0.473, 15.451]]}, "run_times": ["melt and quench of 2 cells with the learned potential PET-MAD, 64 runs (172 atoms): 1,989 to 6,439 s each on 4 vCPUs (AMD EPYC, Intel Xeon).", "r²SCAN relaxation, 128 runs (172 atoms): 423 to 2,079 s each on 16 vCPUs (AMD EPYC, Intel Xeon).", "HSE06 single point, 4 runs (172 atoms): 623 to 1,666 s each on 16 vCPUs (AMD EPYC, Intel Xeon)."]}